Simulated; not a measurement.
{"formula": "ZnIn2Se2S2", "space_group": "P1", "property": "point defect", "of": {"defect": "Sn on In's site", "site": ["In", "1a", 0.5019, 0.4864, 0.0034]}, "method": {"name": "DD-RSH-CAM supercell at one k-point, with the atoms held where r²SCAN+rVV10 left them after a search in PBEsol, and corrected for its size", "program": "VASP 6.6.1, with our DFT code for the band gap and the permittivities, and pydefect 0.10.1 for the correction", "known_error": "Seventeen donors' levels were 0.19 eV from measured ones on average, but the six deeper than 0.1 eV were 0.4 off and the worst 1.7."}, "notes": ["Charges from +1 to −1 were calculated, in a supercell of 49 atoms whose images lie 10.5 Å apart. There, at one mean-value k-point, away from Γ, VASP relaxed twelve defect structures with PBEsol, and then, with r²SCAN+rVV10, the best at each charge that the defect held. A relaxation stops, often at its first step in the second functional, once it is predicted to gain under 4 meV more in the first or 8 meV in the second, and that gain is counted. One that runs out of steps may have up to 50 meV left. The size correction (after Kumagai and Oba) uses a static permittivity of 9.3 to 10.2 by axis. Of two sites it is on the one that is lowest at a charge of +1, by 0.00 eV in PBEsol. Its other charges were started only there, and on another site its levels may differ.", "VASP then ran DD-RSH-CAM on four of the defect's structures and on the perfect cell, with the atoms held. Those are the states that were stable in r²SCAN or might become so, and the hybrid hasn't tested any other charge. The valence-band top is the perfect cell's highest level, moved by r²SCAN's step from its k-point to the true top, and the gap of 2.6 eV is DD-RSH-CAM's by our DFT code. DD-RSH-CAM's share of exact exchange falls from 100% at short range to 16% at long range, which is the inverse of the crystal's electronic permittivity, and is half way between at 0.4 Å.", "Only the nearest neighbours are listed, so longer bonds may be left out.", "The remaining notes are on the crystal's structure and ground state.", "The gap in r²SCAN+rVV10 is typically 20 to 30% too narrow, by our tests."], "caution": "Some of these results are doubtful; see the notes after them.", "values": {"host_band_gap_eV": 2.62, "stable_charges": null, "transition_levels": [{"charges": "+1/0", "above_valence_band_eV": null, "below_conduction_band_eV": null}, {"charges": "0/-1", "above_valence_band_eV": null, "below_conduction_band_eV": null}]}, "structure": {"cell": {"a": 5.554, "b": 5.603, "c": 6.878, "alpha": 113.34, "beta": 113.83, "gamma": 89.97}, "sites": [["Zn", "1a", 0, 0, 0], ["In", "1a", 0.5019, 0.4864, 0.0034], ["In", "1a", 0.7421, 0.2404, 0.5018], ["Se", "1a", 0.1322, 0.6447, 0.7328], ["Se", "1a", 0.9236, 0.8591, 0.2698], ["S", "1a", 0.3499, 0.3689, 0.2528], ["S", "1a", 0.6189, 0.0925, 0.7507]], "relaxed_in": "r²SCAN+rVV10", "starting_structure": "a calculated one from the Open Quantum Materials Database"}, "ground_state": {"method": "r²SCAN+rVV10", "program": "our DFT code", "energy_above_hull_meV_per_atom": 18, "magnetic_order": "none"}, "notes_on_the_results": {"notes": ["As the Fermi level rises through the gap, the defect's charge seems to go from +1 to 0, then −1. (+1/0) isn't settled: at a charge of 0, the study in r²SCAN, with self-interaction taken out, traps its electron, and the hybrid binds it less than that study does, and by under 0.6 eV if at all, on a structure from that study. Whatever that state's energy, the charges +1 and −1 cross 2.40 eV above the valence-band top and 0.22 eV below the conduction-band bottom, so the donor level is at least that deep. (0/−1) isn't settled: at a charge of 0, the study in r²SCAN, with self-interaction taken out, traps its electron, and the hybrid binds it less than that study does, and by under 0.6 eV if at all, on a structure from that study. The charge of −1 may not be stable at all, since the state at a charge of 0 may lie lower.", "Counting from the valence-band top, the study from r²SCAN+rVV10's energies, in HSE06's gap of 2.2 eV, has (+1/0) at 1.63 eV. That puts (+1/0) 0.56 eV below HSE06's conduction-band bottom. That study's energy at a charge of 0 isn't plain r²SCAN's, whose self-interaction tends to spread a carrier. The trapped electron's energy is taken from its orbital, as calculated in the same structure without that carrier. Not all of that study's levels are settled.", "At a charge of +1, it has 2 S at 2.42 Å and 2 Se at 2.55 Å, where In had 2 S at 2.48 Å and 2 Se at 2.59 Å. At a charge of −1, it has 2 S at 2.73 to 2.79 Å and 2 Se at 2.84 to 2.87 Å, where In had 2 S at 2.48 Å and 2 Se at 2.59 Å.", "With self-interaction taken out, the study in r²SCAN traps an electron 0.56 eV from the conduction-band bottom, at a charge of 0. Methods can differ by half an eV or more on such a carrier, even on one structure.", "These further numbers aren't settled. A state at a charge of 0 isn't counted, since a carrier is bound less than in r²SCAN with its self-interaction taken out. If it is counted, then by DD-RSH-CAM's own states, at +1, 0 and −1, (+1/0) lies 0.28 eV below the conduction-band bottom, and (0/−1) lies 0.16 eV below the conduction-band bottom.", "No starting structure put a second electron into the first one's distortion, so a state with two may lie lower than any here, which would deepen its level or add one."]}, "run_times": {"this_property": ["Our DFT code, r²SCAN DFPT permittivity and Born charges with their ground state (7 atoms, 96 k-points, 294-point k-mesh for the density and further k-points of its own for the field's response): 67 s on 16 vCPUs (AMD EPYC).", "Our DFT code, RPA@r²SCAN dielectric matrix at one q-point with its ground state (7 atoms, 4 k-points, 736 empty bands, 150 eV screening cutoff): 31 s on 16 vCPUs (Intel Xeon).", "Our DFT code, DD-RSH-CAM single point (7 atoms, 4×4×4 k-mesh): 70 s on 16 vCPUs (Intel Xeon).", "Our DFT code, r²SCAN single point (7 atoms, 4×4×4 k-mesh): 13 s on 4 vCPUs (AMD EPYC).", "Our DFT code, r²SCAN single point (7 atoms, 294 k-points): 16 s on 16 vCPUs (AMD EPYC).", "Our DFT code, r²SCAN single point with band energies (7 atoms, 4×4×4 k-mesh, bands at 202 k-points): 14 s on 16 vCPUs (AMD EPYC).", "Our DFT code, r²SCAN single point with band energies (7 atoms, 4×4×4 k-mesh, bands at 7 k-points): 12 s on 4 vCPUs (AMD EPYC).", "Our DFT code, HSE06 single point (7 atoms, 4×4×4 k-mesh): 50 s on 16 vCPUs (AMD EPYC).", "Our DFT code, r²SCAN single point with band energies (7 atoms, 150 k-points, bands at 4 k-points): 27 s on 4 vCPUs (Intel Xeon).", "Our DFT code, r²SCAN DFPT Γ-point phonons, permittivity and Born charges with their ground state (7 atoms, 96 k-points, 294-point k-mesh for the density and further k-points of its own for the field's response): 85 s on 16 vCPUs (AMD EPYC).", "pydefect, finite-size charge corrections, 19 runs: 1 to 3 s each on 4 vCPUs, summing to 44 s.", "Its runs, timed or not, include those on the perfect crystal, and the semilocal search for the defect's structures."]}}